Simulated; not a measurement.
{"kind": "the pinning of a ferroelectric domain wall by a point defect", "material": "Hf₀.₅Zr₀.₅O₂ (ordered, in planes that alternate along c)", "phase": "the polar orthorhombic phase (Pca2₁), with its long axis a, its polar and spacer layers of oxygen stacked along b, and its polar axis c. Its non-polar parent is taken as the cubic fluorite", "condition": "on its own relaxed lattice", "wall": "180° wall on (010), with the tetragonal pattern reversed and the polar layers in register, which is locally Pbca", "domains": "B is A under the operation (a,b,−c) about a cation's site of the cubic fluorite. The tetragonal pattern is the oxygen columns' alternating shift along a.", "route": "As the wall moves, the threefold oxygens pass through the cations' plane, into the next tetrahedron along c. A layer that is half switched shears towards the monoclinic phase, and isn't counted as a form of this wall.", "defect": "Al in place of Hf paired with a vacancy of O, with a charge of +1", "site": "at (0, 0, 0) and (0.25, −0.25, 0.25) of the non-polar parent's cell. The oxygen's site has 3 cation neighbours in A and 3 in B", "method": "Plane-wave PAW DFT at 0 K, with no applied field and no zero-point energy, in our DFT code, whose builds are named with the runs below. The main method is r²SCAN+rVV10, on whose forces the structures were relaxed. The periodic cell has 168 sites and two walls, and is 35 Å long. Its vectors are held at the clean cell's, midway through a step. The defect repeats every 7.3 Å along the wall, one to 53 Å², and every energy is for that area. A uniform background balances its charge, with no correction. Its images make a charged sheet, whose field can attract a wall that is more polarisable than a domain. One wall was put at 4 places, 5.0 Å apart. At each, the defect began on its own site, wherever the switching had carried that, and its diffusion wasn't searched. Deep in a domain the defect lies 12.0 Å or more from either wall. Each time DFT relaxed it, the learned potential PET-MAD then relaxed 11 shaken copies, and DFT tried the lowest other forms that it found, and those from the wall's other places, if any. PET-MAD also relaxed up to 21 starts each time with one nearby oxygen moved by about 1 Å. DFT tried up to three low forms from those, and any like forms from the other places, short of a hop, which lowered none of the structures. Switching carries one part of the defect along, and a wall that leaves it behind wasn't calculated. A wall's stated distance leaves out any slide or lean of under a fifth of a step. At its lowest place, the host's moves and any empty site count from a clean cell whose wall lies only about there, which can shift them by 0.1 Å or more. A climbing elastic band joins each place to the next. It began on the clean wall's path, and on another too where PET-MAD found a lower one from other orders of the moving rows. The values in r²SCAN, PBEsol, LDA and HSE06 are single points on the main method's structures, stretched to each one's own lattice, which tend to agree better than separate relaxations would. Our DFT code's energies are on a shifted 2×2×1 k-mesh, at a cutoff of 540 eV (510 in HSE06). Its search for lower electronic states was on for each of those points, which were closed shells, without spin.", "numerical_checks": "For 55 cases in AlN, GaN and ZnO, a cell of 1.5 or 2 times the area, with longer columns, changed 54 bindings by 0.012 eV on average (7% of their mean size, and 0.15 eV at most, though some under 0.04 eV rose by half or more), and one by 0.22 eV, or 46% (GaN's N vacancy with a charge of +3, which took another form in the wider cell). But the barrier through the defect, less the clean wall's, fell in 46 of the 47 that have one, on average by about 100% of its mean size, and in nine enough to change its sign. For three defects in PbTiO₃, at 2.25 times the area, those two changes were 27% and 87%. For six at HfO₂'s Pbca wall, at twice the area, they were 7% and 104%, and for a charged vacancy the second changed sign. At another of HfO₂'s (010) walls three bindings fell by 8 to 38%, most for a charged vacancy that had held the wall partway through a step. So barriers, and such bindings, hold only for the cell that is named. Other walls of fluorites, and the niobates, hadn't been compared so. In 16 cases VASP's bindings on the same structures differed by 4% on average. Three times as many shaken copies changed none of 15 defects in AlN, HfO₂ and PbTiO₃ by over 1 meV, but shakes can miss a lower form altogether. Only fluorites can have had such starts, and the method says if they did. ", "series": ["The 180° wall on (010), with the tetragonal pattern reversed and the polar layers in register, which is locally Pbca, moving so that the threefold oxygens pass through the cations' plane, into the next tetrahedron along c, in Hf₀.₅Zr₀.₅O₂ (ordered, in planes that alternate along c), on its own relaxed lattice, with a defect at (0, 0, 0) and (0.25, −0.25, 0.25) of the non-polar parent's cell, in a supercell of 168 sites, changing the defect", "The 180° wall on (010), with the tetragonal pattern reversed and the polar layers in register, which is locally Pbca, moving so that the threefold oxygens pass through the cations' plane, into the next tetrahedron along c, with Al in place of a cation paired with a vacancy of O, with a charge of +1, at (0, 0, 0) and (0.25, −0.25, 0.25) of the non-polar parent's cell, in a supercell of 168 sites, changing the crystal"], "lab_check": "No measured wall energy, barrier or binding energy was found for HfO₂ or ZrO₂, so these values are unchecked. Of the first twelve 180° walls calculated in Hf₀.₅Zr₀.₅O₂, the main method's lowest is the one that is locally Pbca, which is the one that has been imaged (PMC8814215). That is a weak test, since earlier calculations agree. A preprint's line scans find more La at two of HfO₂'s walls than in the domains (arXiv:2603.15041), and our mark, set beforehand, was that La paired with a vacancy binds by over 0.05 eV at more than half of the walls. It does so at four of the six that were calculated, one of them by only 0.07 eV, and the other two give no binding, since the vacancy hops. That too is weak, as it tests only a sign, and our rule for telling a hop was settled after those runs.", "doubts": ["Some of these results are doubtful; see the notes after them."], "frame": "The wall lies in the xy plane, with the domain A above it and B below, and a step moves it upwards, so that B grows. From the non-polar parent, A's cations are shifted against its anions towards +x, and B's towards −x, and at a 90° wall both towards +z as well. A row is a line of atoms along x.", "meanings": "The binding energy is how far the lowest of the wall's places lies below the defect deep in the domain that it prefers. It's about zero or negative for a defect that repels the wall. It's counted from the named site, and another may be far lower even in a domain. The highest climb is the largest rise from any place to a later one as the wall passes, where steps beyond those calculated are taken to have the clean barrier.", "binding_energy_eV": {"r²SCAN+rVV10": -0.002, "r²SCAN": -0.001, "PBEsol": -0.002, "LDA": -0.002, "HSE06": -0.002}, "energy_deep_in_B_less_that_deep_in_A_eV": {"r²SCAN+rVV10": 0.0, "r²SCAN": 0.0, "PBEsol": 0.001, "LDA": 0.001, "HSE06": 0.0}, "clean_wall's_barrier_eV": {"r²SCAN+rVV10": 0.743, "r²SCAN": 0.774, "PBEsol": 0.729, "LDA": 0.766, "HSE06": 0.849}, "barrier_of_the_step_through_the_defect_upwards_and_downwards_eV": {"r²SCAN+rVV10": [0.965, 0.804], "r²SCAN": [0.984, 0.816], "PBEsol": [0.928, 0.786], "LDA": [0.973, 0.819], "HSE06": [1.031, 0.874]}, "highest_climb_to_pass_the_defect_upwards_and_downwards_eV": {"r²SCAN+rVV10": [1.027, 1.026], "r²SCAN": [1.062, 1.063], "PBEsol": [0.972, 0.972], "LDA": [1.016, 1.015], "HSE06": [1.136, 1.136]}, "agreement": "Every method puts the defect's binding energy to the wall within 0.02 of zero. The methods agree on the sign of the barrier of the step through the defect, as the mean of its two directions, less the clean wall's, and span 27% of the largest value. The methods agree on the sign of the highest climb to pass the defect, in the harder direction, less the clean wall's barrier, and span 16% of the largest value.", "as_the_wall_passes": {"states": ["defect deep in A", "wall 8.2 Å below the pair's middle", "top of band 1", "wall 3.2 Å below the pair's middle", "top of band 2", "wall 1.9 Å above the pair's middle", "top of band 3", "wall 6.9 Å above the pair's middle", "defect deep in B"], "energies_eV": {"r²SCAN+rVV10": [0.0, 0.002, 0.817, 0.062, 1.027, 0.222, 1.019, 0.029, 0.0], "r²SCAN": [0.0, 0.001, 0.849, 0.058, 1.042, 0.226, 1.062, 0.029, 0.0], "PBEsol": [0.0, 0.002, 0.792, 0.045, 0.972, 0.187, 0.952, 0.022, 0.001], "LDA": [0.0, 0.002, 0.826, 0.043, 1.016, 0.197, 0.968, 0.022, 0.001], "HSE06": [0.0, 0.001, 0.928, 0.062, 1.093, 0.219, 1.136, 0.027, 0.0]}}, "in_r²SCAN+rVV10": {"clean_wall_energy_mJ_per_m2": -31, "single_domain": {"lattice_Å": {"a": 5.251, "b": 5.039, "c": 5.063}, "change_of_polarisation_as_the_wall_passes_by_Berry_phases_µC_per_cm2": 134.4}, "deep_in_A": {"Al in place of Hf": {"distances_to_the_nearest_counter_ions_Å": [1.82, 1.84, 1.86, 1.89, 2.25, 2.52, 2.97, 3.46], "Bader_charge": 2.59}, "a vacancy of O": {"distances_of_the_nearest_counter_ions_from_the_empty_site_Å": [2.22, 2.28, 2.35, 3.2]}, "from_the_first_part_to_the_second_Å": [0.73, 2.02, -0.96], "furthest_move_of_a_host_atom": "O, by 0.62 Å"}, "deep_in_B": {"Al in place of Hf": {"distances_to_the_nearest_counter_ions_Å": [1.82, 1.84, 1.86, 1.89, 2.25, 2.52, 2.97, 3.46], "Bader_charge": 2.59}, "a vacancy of O": {"distances_of_the_nearest_counter_ions_from_the_empty_site_Å": [2.22, 2.27, 2.36, 3.2]}, "from_the_first_part_to_the_second_Å": [-0.73, 2.02, -0.96], "furthest_move_of_a_host_atom": "O, by 0.62 Å"}, "at_the_lowest_of_the_wall's_places": {"Al in place of Hf": {"distances_to_the_nearest_counter_ions_Å": [1.83, 1.84, 1.86, 1.89, 2.24, 2.52, 2.97, 3.47], "Bader_charge": 2.59}, "a vacancy of O": {"distances_of_the_nearest_counter_ions_from_the_empty_site_Å": [2.22, 2.28, 2.36, 3.21]}, "from_the_first_part_to_the_second_Å": [0.72, 2.03, -0.96], "furthest_move_of_a_host_atom": "O, by 0.62 Å"}}, "from_the_last_filled_level_to_the_first_empty_one_on_the_k-mesh_deep_in_A_deep_in_B_and_at_the_lowest_place_eV": {"about": "The charged sheet bends the bands across this cell, which can narrow these by 1 eV or more, and in a squat cell its images can widen them. So they're neither the crystal's gap nor a lone defect's level.", "r²SCAN+rVV10": [3.95, 3.95, 3.94], "HSE06": [5.02, 5.02, 5.01], "with_the_walls_and_no_defect": {"r²SCAN+rVV10": 4.6, "HSE06": 5.72}}, "structure_in_r²SCAN+rVV10": {"about": "The atoms within 3.9 Å of the first-named part of the defect at the lowest of the wall's places, in Å from it.", "atoms": ["Al 0.000 0.000 0.000", "O 0.822 -0.663 -1.490", "O -1.154 -1.077 0.956", "O 1.180 1.182 0.821", "O -1.357 0.851 -0.998", "O 1.324 -1.462 1.068", "O -1.316 1.537 1.508", "O -1.696 -1.824 -1.623", "Hf 0.047 -2.393 2.403", "Zr 2.458 -0.047 2.339", "Zr -2.473 -0.057 2.414", "O 0.699 -0.604 3.341", "Zr -2.447 2.506 0.065", "Hf 0.069 -2.365 -2.624", "Zr -2.443 -0.012 -2.567", "Zr -2.404 -2.634 0.088", "Zr 2.540 -0.057 -2.593", "O 3.389 0.866 -1.015", "Zr 2.659 2.617 0.088", "O 0.954 -3.456 -1.101", "Hf -0.045 2.911 2.399", "Zr 2.616 -2.745 0.065"]}, "notes_on_the_results": {"doubts": ["Band 2 has more humps than its images resolve, so a lower form or path may have been missed."]}, "run_times": ["r²SCAN+rVV10 relaxation of the unit cell in our DFT code, with starts or steps proposed by the learned potential PET-MAD, and its Berry phases (12 atoms): 55 s on 8 vCPUs (AMD EPYC).", "r²SCAN+rVV10 relaxations and elastic bands of a clean wall in our DFT code, with starts or steps proposed by the learned potential PET-MAD (84 atoms): 2,424 s on 8 vCPUs (AMD EPYC).", "r²SCAN+rVV10 single points in our DFT code, with a search for lower electronic states (84 atoms): 437 s on 8 vCPUs (AMD EPYC).", "r²SCAN+rVV10 relaxations and elastic bands of the clean wall in the defect's cell, in our DFT code, with starts or steps proposed by the learned potential PET-MAD (168 atoms): 2,375 s on 16 vCPUs (AMD EPYC).", "r²SCAN+rVV10 relaxations of the defect with the wall at one place, in our DFT code, with starts or steps proposed by the learned potential PET-MAD, 6 runs (167 atoms): 245 to 337 s each on 16 vCPUs (AMD EPYC).", "r²SCAN+rVV10 relaxations in our DFT code, where the defect's forms at the wall's places differed, from each other's (167 atoms): 718 s on 16 vCPUs (Intel Xeon).", "a search by the learned potential PET-MAD for forms of the defect with one anion moved far, and r²SCAN+rVV10 relaxations in our DFT code of any low ones, 6 runs: 189 to 306 s each on 16 vCPUs (AMD EPYC, Intel Xeon, Intel Xeon 6975P-C).", "r²SCAN+rVV10 elastic bands of one step of the wall, in our DFT code, with starts or steps proposed by the learned potential PET-MAD, 3 runs (167 atoms): 836 to 2,116 s each on 16 vCPUs (AMD EPYC).", "r²SCAN+rVV10 single points in our DFT code, with a search for lower electronic states, 2 runs (167 to 168 atoms): 890 to 1,315 s each on 16 vCPUs (AMD EPYC).", "r²SCAN relaxation of the unit cell in our DFT code, with starts or steps proposed by the learned potential PET-MAD, and its Berry phases (12 atoms): 61 s on 8 vCPUs (AMD EPYC).", "r²SCAN single points in our DFT code, with a search for lower electronic states, 2 runs (167 to 168 atoms): 510 to 963 s each on 16 vCPUs (AMD EPYC).", "PBEsol relaxation of the unit cell in our DFT code, with starts or steps proposed by the learned potential PET-MAD, and its Berry phases (12 atoms): 62 s on 8 vCPUs (AMD EPYC).", "PBEsol single points in our DFT code, with a search for lower electronic states, 2 runs (167 to 168 atoms): 117 to 279 s each on 16 vCPUs (AMD EPYC).", "LDA relaxation of the unit cell in our DFT code, with starts or steps proposed by the learned potential PET-MAD, and its Berry phases (12 atoms): 55 s on 8 vCPUs (AMD EPYC).", "LDA single points in our DFT code, with a search for lower electronic states, 2 runs (167 to 168 atoms): 130 to 350 s each on 16 vCPUs (AMD EPYC).", "HSE06 relaxation of the unit cell in our DFT code, with starts or steps proposed by the learned potential PET-MAD (12 atoms): 60 s on 8 vCPUs (AMD EPYC).", "HSE06 single points in our DFT code, with a search for lower electronic states, 2 runs (167 to 168 atoms): 93 to 164 s each on one H200."]}